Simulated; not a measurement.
{"formula": "V2O3", "space_group": "C2/c", "property": "core-level binding energy in X-ray photoemission", "of": {"line": "V 2p3/2"}, "method": {"name": "r²SCAN+U (U = 1 eV on V) without the valence electrons' spin–orbit coupling, with a core electron taken out of one atom in a supercell of 80 atoms, and the valence electrons relaxed (ΔSCF)", "program": "dft", "known_error": "We have set no line with a U against a measurement. Without one, r²SCAN's own energies in crystals with a gap were usually too high, by up to 1.3 eV for a 1s line and 3.8 for others."}, "notes": ["The spins were started in the crystal's antiferromagnetic order. The calculated moment on V, if it is real, would split the line into a multiplet. The hole's spin is lined up with it in the cheaper way, and only that one energy is given. Whether the hole leaves its atom in the same spin state isn't checked.", "Counted from the valence band's top, an energy tells as much of that top as of the atom's charge, and a spectrum that is counted from the Fermi level would lie higher.", "The energies are the calculation's own, with no measured line to set their scale. In the supercell, the DFT code's search for a lower state of the electrons was off. Satellites, vibrations and surfaces are left out.", "The remaining notes are on the crystal's structure and ground state.", "In our tests on oxides, the gap in r²SCAN with a U missed measured ones by 0.5 eV on average, and was about as often too wide as too narrow.", "r²SCAN+U can choose the wrong magnetic order, or give one to a crystal that really has none."], "caution": "Some of these results are doubtful; see the notes after them.", "values": {"binding_energy_from_the_valence_band_top_eV": 514.55, "counted_from": "the valence band's top"}, "structure": {"cell": {"a": 8.631, "b": 5.074, "c": 5.545, "beta": 123.34}, "sites": [["V", "8f", 0.0955, 0.2469, 0.0482], ["O", "4e", 0, 0.0696, 0.25], ["O", "8f", 0.1527, 0.4, 0.7579]], "relaxed_in": "r²SCAN+U (U = 1 eV on V)", "starting_structure": "a measured one from the Crystallography Open Database"}, "ground_state": {"method": "r²SCAN+U", "program": "dft", "energy_above_hull_meV_per_atom": 0, "magnetic_order": "antiferromagnetic"}, "notes_on_the_results": {"notes": ["The hole leaves the supercell charged. The DFT code adds 0.26 eV for its periodic images, with the electrons' permittivity of 7.1 to 9.8 that it gives in PBEsol+U.", "The DFT code warns that with the hole the electrons may not have ended in the intended state or in the lowest, so that energy is less sure.", "The remaining notes are on the crystal's structure and ground state.", "Against the structure on which the magnetic orders were first compared, the lowest one's relaxation strains the crystal by up to 2.5% and shifts atoms by up to 0.07 Å."]}, "run_times": {"this_property": ["r²SCAN+U single point (20 atoms, 32 k-points, spin-polarised): 7 s on 4 vCPUs (AMD EPYC).", "PBEsol+U DFPT permittivity and Born charges with their ground state (20 atoms, 160 k-points, 640-point k-mesh for the field's response in a reduced basis, spin-polarised): 3.9 min on 32 vCPUs (AMD EPYC).", "pydefect, image-charge correction: 1 s on 4 vCPUs (Intel Xeon).", "r²SCAN+U ΔSCF core-level binding energy from a ground state and a core-hole run (80 atoms, 2×2×2 k-mesh, spin-polarised): 3.0 min on 16 vCPUs (AMD EPYC).", "r²SCAN single point (20 atoms, 32 k-points, spin-polarised): 15 s on 4 vCPUs (AMD EPYC).", "r²SCAN ΔSCF core-level binding energy from a ground state and a core-hole run, with its final state rejected (80 atoms, 2×2×2 k-mesh, spin-polarised): 3.7 min on 16 vCPUs (AMD EPYC).", "Together these used 3.9 vCPU-hours."]}}